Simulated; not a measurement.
{"material": "amorphous Hf₆₂Y₂₃Zr₁₅ oxide", "family": "amorphous high-κ oxides", "design": {"base": "Hf", "second": "Zr", "second_percent": 15, "third": "Y", "third_percent": 23, "fourth": null, "fourth_percent": 0, "nitrogen": 0}, "nominal_atomic_percent": {"Hf": 21.49, "O": 65.34, "Y": 7.97, "Zr": 5.2}, "method": "The learned potential PET-MAD-S 1.6 cooled 6 melts of about 100 atoms (starting temperature 4400 to 4500 K) at 96 to 290 K/ps, with its pressure corrected to DFT's, to 45% of their starting temperature, and then to 300 K in a few ps. r²SCAN+rVV10 then relaxed each glass's atoms and volume at 0 K. Springs kept the hot anions from pairing. So fast a quench leaves more disorder than a real glass has, and the composition may really crystallise or unmix. VASP then calculated the cells in r²SCAN+rVV10 at one k-point, without spin. A cell counts as relaxed if no force is over 0.15 eV/Å. A learned potential proposes how the ions follow a strain or a field, and directions in which it slides are pinned. That can leave one cell's modulus a fifth too high. The moduli are Voigt's averages, an upper bound. Neighbours are counted within 1.32 times the cation's usual distance to its three nearest anions, and their means are over the cations. The mean bond length averages each kind of bond's median. The formation energy is from the elements' crystals and molecules, whose runs had their own cutoff and k-meshes, with no correction. The electrons' responses are plain r²SCAN's. The spectrum is of independent electrons on a finer mesh, with the empty bands raised by HSE06's shift. Tauc's line is fitted where α is 30,000 to 200,000 per cm, and no gap is given where it ends well below the cells' lowest transitions. The index is at 633 nm, from ε∞ in a finite field, with that spectrum's dispersion.", "check_against_measurements": {"summary": "Against measurements on dense films and bulk glasses of oxides and oxynitrides, this method's mean error, and its root-mean-square error in a change, were: density 1% low and 5% (45 cases); Young's modulus 18% low and 21% (29 cases); index 1% high and 3% (34 cases); dielectric constant κ 3% low and 37% (76 cases); Tauc gap 13% low and 23% (31 cases, and 1 with no value). Over amorphous materials of all sorts, they were 1% high and 2% for 50 bond lengths, and 1% high and 13% for 53 coordination numbers. No formation energy or thermal conductivity was compared.", "properties": {"density": {"bar": "met", "least_change_taken_as_resolved": "12%"}, "Young's modulus": {"bar": "missed, with an error in a change of 21% (23% among films), against a bar of 11% and 64% for predicting no change", "least_change_taken_as_resolved": "26%"}, "refractive index": {"bar": "missed, with an error in a change of 4.1% among films, against a bar of 3.5% and 19% for predicting no change", "least_change_taken_as_resolved": "7%"}, "dielectric constant κ": {"bar": "missed, with an error in a change of 37% (45% among films), against a bar of 15% and 90% for predicting no change", "least_change_taken_as_resolved": "57%"}, "Tauc gap": {"bar": "missed, with an error in a change of 23%, against a bar of 9% and 39% for predicting no change", "least_change_taken_as_resolved": "26%"}, "mean bond length": {"bar": "missed, with an error in a change of 2.7% among films, against a bar of 2% and 22% for predicting no change", "least_change_taken_as_resolved": "4%"}, "mean coordination number": {"bar": "missed, with an error in a change of 13% (15% among films), against a bar of 10% and 69% for predicting no change", "least_change_taken_as_resolved": "17%"}}}, "density_g_per_cm3": {"mean": 7.919, "standard_error": 0.063, "cells": 6}, "youngs_modulus_gpa": {"mean": 139.003, "standard_error": 6.925, "cells": 6}, "refractive_index": {"mean": 2.072, "standard_error": 0.007, "cells": 4}, "static_dielectric_constant": {"mean": 19.499, "standard_error": 0.543, "cells": 4}, "tauc_gap_ev": {"mean": 5.429, "standard_error": 0.067, "cells": 4}, "mean_coordination": {"mean": 6.447, "standard_error": 0.071, "cells": 6}, "mean_bond_length_angstrom": {"mean": 2.157, "standard_error": 0.005, "cells": 6}, "formation_energy_ev_per_atom": {"mean": -3.762, "standard_error": 0.006, "cells": 6}, "reuss_lower_bound_on_youngs_modulus_gpa": 114.13, "neighbours": {"Hf": {"O": {"number": 6.333, "median_distance_angstrom": 2.104}}, "O": {"Hf": {"number": 2.084, "median_distance_angstrom": 2.104}, "Y": {"number": 0.837, "median_distance_angstrom": 2.311}, "Zr": {"number": 0.5, "median_distance_angstrom": 2.116}}, "Y": {"O": {"number": 6.833, "median_distance_angstrom": 2.311}}, "Zr": {"O": {"number": 6.323, "median_distance_angstrom": 2.116}}}, "spectrum": {"note": "Near and below the gap it includes the defect states that so fast a quench leaves.", "photon_energy_ev": [4.4, 4.9, 5.4, 5.9, 6.4, 6.9, 7.4, 7.9, 8.4], "epsilon_2": [0.0, 0.0, 0.039, 0.334, 1.266, 2.596, 3.969, 5.028, 5.437]}, "notes_on_the_results": {"remarks": ["1 of the 6 melts showed Bragg peaks at first, and ended amorphous only when cooled again, faster.", "HSE06's highest filled and lowest empty levels at Γ, which may be a defect's, lie 5.52, 5.20, 5.33, 5.03 eV apart in the cells. It puts the six levels on each side of the gap 1.12 eV further apart, on average, than r²SCAN does.", "Tauc's line is fitted to the cells' mean r²SCAN spectrum of independent electrons, raised by that much, where α is 30,000 to 200,000 cm⁻¹. α first reaches 10,000 cm⁻¹ at 5.55 eV and 100,000 cm⁻¹ at 6.25 eV.", "The cells' own indices are 2.067, 2.063, 2.067, 2.093, and those cells' mean density is 7.839 g/cm³."]}, "run_times": ["melt and quench on the learned potential PET-MAD-S 1.6 (with VASP's single points, to correct its pressure), 6 runs (98 to 104 atoms): 5,106 to 13,746 s each on 4 vCPUs (AMD EPYC, Intel Xeon).", "r²SCAN+rVV10 relaxation in VASP, 6 runs (98 to 104 atoms): 278 to 413 s each on 16 vCPUs (AMD EPYC, Intel Xeon).", "r²SCAN response to a field in VASP, 4 runs (98 to 101 atoms): 1,127 to 1,683 s each on 16 vCPUs (AMD EPYC, Intel Xeon).", "r²SCAN+rVV10 force constants in VASP, 4 runs (98 to 101 atoms): 538 to 784 s each on 16 vCPUs (AMD EPYC, Intel Xeon).", "r²SCAN+rVV10 elastic constants in VASP, 6 runs (98 to 104 atoms): 872 to 1,500 s each on 16 vCPUs (AMD EPYC, Intel Xeon).", "HSE06 levels in VASP, 4 runs (98 to 101 atoms): 173 to 401 s each on 16 vCPUs (AMD EPYC, Intel Xeon).", "r²SCAN optical spectrum in VASP, 4 runs (98 to 101 atoms): 646 to 972 s each on 16 vCPUs (AMD EPYC, Intel Xeon)."]}